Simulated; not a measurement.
{"formula": "MgCoP2O7", "space_group": "P2_1/c", "property": "effective masses", "method": {"name": "r²SCAN+U without spin–orbit coupling or phonons, as the bare bands' conductivity masses, averaged over each edge's carriers at 300 K", "program": "The DFT code and BoltzTraP2 26.3.1"}, "notes": ["A carrier's mass is the harmonic mean over directions.", "The distance to the next band is the least at one k-point, among the states within 0.1 eV of the edge.", "The moments are held in their order, which a real crystal may have lost at 300 K. Another order, even of nearly the same energy, can halve or double a heavy mass.", "Values are capped at 50 mₑ. A heavier mass is only rough, and the interpolation's noise can make it far too light.", "These masses can depend strongly on the U, and with the same U two codes differed by a quarter in one of our tests. Real carriers in such a crystal may hop as small polarons, which are left out.", "Coordinates of k are in the reciprocal axes of the conventional cell.", "The remaining notes are on the crystal's structure and ground state.", "In our tests on oxides, the gap in r²SCAN with a U missed measured ones by 0.5 eV on average, and was about as often too wide as too narrow.", "r²SCAN+U can choose the wrong magnetic order, or give one to a crystal that really has none."], "caution": "Some of these results are doubtful; see the notes after them.", "structure": {"cell": {"a": 6.983, "b": 8.364, "c": 9.037, "beta": 113.47}, "sites": [["Mg", "4e", 0.194, 0.0586, 0.3186], ["Co", "4e", 0.2683, 0.0746, 0.8924], ["P", "4e", 0.0303, 0.7235, 0.9664], ["P", "4e", 0.4379, 0.7311, 0.2566], ["O", "4e", 0.0185, 0.0899, 0.6578], ["O", "4e", 0.0497, 0.6137, 0.3976], ["O", "4e", 0.123, 0.2297, 0.4515], ["O", "4e", 0.2499, 0.6678, 0.0969], ["O", "4e", 0.3795, 0.2372, 0.2959], ["O", "4e", 0.3799, 0.6113, 0.8053], ["O", "4e", 0.4728, 0.5987, 0.3813]], "relaxed_in": "r²SCAN+U (U = 2.3 eV on Co)", "starting_structure": "a calculated one from the Materials Project"}, "values": {"electron_mass_mₑ": "over 50", "electron_masses_by_direction_mₑ": {"at 16° from the normal to the bc plane": "over 50", "along b": "over 50", "at 16° from c": "over 50"}, "electron_density_of_states_mass_mₑ": 27, "effective_density_of_conduction_states_at_300_K_per_cm3": 3.5e+21, "conduction_bottom_at": "zone-boundary point k = (0, 0, 0.5)", "distance_to_the_next_conduction_band_of_its_spin_eV": 0.09, "hole_mass_mₑ": "over 50", "hole_masses_by_direction_mₑ": {"at 15° from a": "over 50", "along b": "over 50", "at 15° from the normal to the ab plane": "over 50"}, "hole_density_of_states_mass_mₑ": 17, "effective_density_of_valence_states_at_300_K_per_cm3": 1.8e+21, "valence_top_at": "zone-boundary point k = (0.5, 0, 0)", "distance_to_the_next_valence_band_of_its_spin_eV": 0.1}, "ground_state": {"method": "r²SCAN+U", "program": "dft", "energy_above_hull_meV_per_atom": 2, "magnetic_order": "antiferromagnetic"}, "notes_on_the_results": {"notes": ["The conduction band comes within 0.02 eV of its bottom at the zone-boundary point k = (0.5, 0, 0) too.", "Electrons, whose edge lies at the zone-boundary point k = (0, 0, 0.5): 1200 mₑ at 16° from the normal to the bc plane, 1800 along b and 2400 at 16° from c, with a harmonic mean of 1700. Their band comes within 0.02 eV of that edge at the zone-boundary point k = (0.5, 0, 0), where the gap counts as direct. Their density-of-states mass, with all bands and valleys, is 26.9 mₑ. At the edge's own wavevector, the next band of its spin lies 0.10 eV higher. Among the states within 0.1 eV of the edge, that vertical distance falls to about 0.09 eV.", "Holes, whose edge lies at the zone-boundary point k = (0.5, 0, 0): 60 mₑ at 15° from a, 100 along b and 150 at 15° from the normal to the ab plane, with a harmonic mean of 90. Their density-of-states mass, with all bands and valleys, is 17.0 mₑ. At the edge's own wavevector, the next band of its spin lies 0.17 eV lower. Among the states within 0.1 eV of the edge, that vertical distance falls to about 0.10 eV."], "on_the_method": {"known_error": "We have no test on magnets or on bands as narrow as its electrons' and holes', whose masses depend strongly on the functional and the U, and whose real carriers often hop as small polarons."}}, "run_times": {"this_property": ["r²SCAN+U single point with band energies, 7 runs (44 atoms, 72 k-points, spin-polarised): from 42 s (bands at 1 k-point) to 2.4 min (bands at 160 k-points) on 16 vCPUs (AMD EPYC), summing to 12 min.", "BoltzTraP2, band interpolation and Boltzmann transport (44 atoms, 14 bands, 61 irreducible k-points): 4 s on 4 vCPUs (AMD EPYC).", "Together these used 3.2 vCPU-hours."]}}